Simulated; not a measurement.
{"formula": "CaNiGa5", "space_group": "P4/mmm", "property": "orbital make-up of the electronic states", "method": {"name": "r²SCAN, with Löwdin's projections of the states", "program": "our DFT code", "known_error": "In our tests on 61 crystals, our DFT code and VASP agreed within 0.05 eV on a centre and 1 point on a share nine times in ten, but another choice of orbitals often changes a share by 10 to 60% of itself, and typically moves a centre by 0.1 eV, or by 0.3 for an early metal's d and 0.7 for a metal's p."}, "notes": ["Our DFT code projects the states on free atoms' orbitals, made orthogonal by Löwdin's method, and our own script averages over energy, so counts and shares are approximate.", "A shell's centre is the mean energy of the middle 80% of its filled states, over all its element's atoms, and its marks are the means around their 10% and 90% points. Its count includes its share of the bonds, so a formally empty shell has one too.", "Energies are from the Fermi level, and states are counted down to −12 eV, or −17 for Ga 4s and Ga 4p. A shell may have gaps between its marks, so its centre is a mean and needn't be a level. Weight in a distant band can pull a mark far out, and the centre too.", "Densities of states are of both spins, and are converged to about 5%, except beside narrow peaks and in dips. Those at the Fermi level are averaged over about 0.1 eV, so beside a steep edge they take in its tail.", "The rest of the states lies in shells that aren't named, such as most elements' outer s, or in no orbital, as between the atoms. Most metals' empty p shells aren't projected on, so their neighbours' counts and shares take in part of that weight.", "The empty d shell of Ca is projected on for the shares, and not for the counts.", "The d shell of Ca is wide enough to take in part of the neighbours' states, so its weight at the Fermi level can be too high."], "structure": {"cell": {"a": 4.233, "c": 6.739}, "sites": [["Ca", "1a", 0, 0, 0], ["Ni", "1b", 0, 0, 0.5], ["Ga", "1c", 0.5, 0.5, 0], ["Ga", "4i", 0, 0.5, 0.3073]], "relaxed_in": "r²SCAN", "starting_structure": "a calculated one from the Alexandria database"}, "values": {"filled_shells": {"Ni 3d": {"electrons_per_atom": 8.8, "centre_eV": -2.48, "lower_mark_eV": -3.7, "upper_mark_eV": -1.4}, "Ga 4s": {"electrons_per_atom": 1.2, "centre_eV": -6.27, "lower_mark_eV": -9.5, "upper_mark_eV": -2.1}, "Ga 4p": {"electrons_per_atom": 2.1, "centre_eV": -3.49, "lower_mark_eV": -8.2, "upper_mark_eV": -0.8}}, "states_at_the_fermi_level_per_eV_per_atom": 0.29, "mean_states_per_eV_per_atom_in_ranges_from_the_fermi_level": {"−1.5 to 0 eV": 0.38, "−0.3 to 0 eV": 0.3, "0 to 0.3 eV": 0.3, "0 to 1.5 eV": 0.36}, "shares_at_the_fermi_level_percent": {"Ga 4p": 53, "Ni 3d": 16, "Ga 4s": 15, "Ca 3d": 12, "the rest": 3}, "states_at_the_fermi_level_per_eV_per_atom_of_its_element": {"Ca 3d": 0.24, "Ni 3d": 0.33, "Ga 4s": 0.062, "Ga 4p": 0.21}}, "ground_state": {"method": "r²SCAN", "program": "our DFT code", "energy_above_hull_meV_per_atom": 92, "magnetic_order": "none"}, "notes_on_the_results": {"notes": ["Within 1.5 eV of the Fermi level the density of states, per eV and atom and averaged over about 0.1 eV, is highest (0.54) at −1.35 eV. Within 1.5 eV of the Fermi level it is lowest (0.29) at the Fermi level."]}, "run_times": {"this_property": ["Our DFT code, r²SCAN single point with density of states, 2 runs (7 atoms, 486 k-points, 2,560-point k-mesh for the density of states): 37 to 41 s each on 4 vCPUs (AMD EPYC).", "Of these, the runs added for the analysis of the shells (methods run: r²SCAN) used 2.7 vCPU-minutes.", "Of these, the runs added for the analysis of the Fermi level (methods run: r²SCAN) used 2.5 vCPU-minutes.", "A calculation may also rest on runs that weren't added for it."]}}